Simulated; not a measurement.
{"formula": "NaMgH3", "space_group": "Pnma", "property": "Seebeck coefficient against doping and temperature", "of": {"carriers": "electrons"}, "method": {"name": "Boltzmann equation at a constant relaxation time, on r²SCAN's bands with spin–orbit coupling", "program": "The DFT code and BoltzTraP2 26.3.1", "known_error": "In our only tests with gaps over 1 eV in r²SCAN, on three oxides and TiCoSb, whose gaps reach 2.2 eV, it fell short of all 14 measured coefficients, typically by a third."}, "notes": ["BoltzTraP2 interpolated the bands from 154 k-points that symmetry leaves distinct, and misses further points near the edges by about 1 meV.", "Each mass is that of one parabolic band with as many electrons and the same conductivity or Seebeck coefficient.", "The values without an axis are for grains of all orientations side by side.", "While one sign of carrier conducts, the coefficient depends on how the relaxation time changes with energy, and not on its length. The second set of values has scattering in proportion to the density of states, which in doped crystals missed measurements by more, nearly always falling short, and sometimes had the wrong sign.", "Doping only moves the Fermi level in the static crystal's bands, which is crude at 10²¹ per cm³. Phonon drag and polarons are left out, and whether the crystal can be so doped or so heated isn't calculated.", "The remaining notes are on the crystal's structure and ground state.", "The gap in r²SCAN is typically 20 to 30% too narrow, by our tests."], "structure": {"cell": {"a": 5.415, "b": 7.604, "c": 5.333}, "sites": [["Na", "4c", 0.0317, 0.25, 0.5061], ["Mg", "4a", 0, 0, 0], ["H", "4c", -0.0245, 0.25, 0.08], ["H", "8d", 0.2075, 0.5418, 0.2938]], "relaxed_in": "r²SCAN", "starting_structure": "a measured one from the Crystallography Open Database"}, "values": {"net_doping_per_cm3": [1e+18, 1e+19, 1e+20, 1e+21], "seebeck_coefficient_microvolt_per_K": {"300 K": [-434, -250, -114, -60], "600 K": [-570, -375, -201, -110], "900 K": [-662, -465, -280, -150]}, "seebeck_coefficient_with_scattering_by_density_of_states_microvolt_per_K": {"300 K": [-336, -152, -57, 17], "600 K": [-461, -268, -112, -6], "900 K": [-539, -343, -164, -35]}, "seebeck_coefficient_by_axis_microvolt_per_K": {"a": {"300 K": [-429, -243, -112, -61], "600 K": [-566, -371, -200, -106], "900 K": [-657, -460, -276, -141]}, "b": {"300 K": [-427, -242, -110, -68], "600 K": [-566, -371, -201, -119], "900 K": [-666, -469, -286, -159]}, "c": {"300 K": [-449, -264, -119, -52], "600 K": [-578, -382, -203, -106], "900 K": [-665, -468, -281, -152]}}, "conductivity_over_relaxation_time_1e18_per_ohm_m_s": {"300 K": [0.056, 0.54, 4.6, 37], "600 K": [0.047, 0.46, 4.4, 37], "900 K": [0.042, 0.41, 4.0, 35]}, "conductivity_over_relaxation_time_by_axis_1e18_per_ohm_m_s": {"a": {"300 K": [0.064, 0.61, 5.0, 41], "600 K": [0.051, 0.51, 4.7, 39], "900 K": [0.045, 0.45, 4.3, 36]}, "b": {"300 K": [0.051, 0.49, 4.0, 33], "600 K": [0.041, 0.41, 3.7, 33], "900 K": [0.036, 0.36, 3.5, 32]}, "c": {"300 K": [0.052, 0.51, 4.9, 38], "600 K": [0.048, 0.48, 4.6, 38], "900 K": [0.044, 0.43, 4.2, 36]}}, "fermi_level_above_the_conduction_band_bottom_eV": {"300 K": [-0.06, 0.01, 0.1, 0.33], "600 K": [-0.19, -0.07, 0.07, 0.31], "900 K": [-0.36, -0.18, 0.01, 0.27]}, "conductivity_mass_in_electron_masses": {"300 K": [0.51, 0.52, 0.61, 0.75], "600 K": [0.6, 0.61, 0.65, 0.77], "900 K": [0.68, 0.68, 0.7, 0.81]}, "seebeck_mass_in_electron_masses": {"300 K": [0.63, 0.68, 0.91, 2.0], "600 K": [0.91, 0.92, 1.0, 2.0], "900 K": [1.2, 1.2, 1.3, 2.0]}, "highest_power_factor_over_relaxation_time_1e10_W_per_m_K2_s": {"300 K": 13, "600 K": 44, "900 K": 79}, "doping_at_that_power_factor_per_cm3": {"300 K": 1e+21, "600 K": 1e+21, "900 K": 1e+21}, "seebeck_coefficient_at_that_power_factor_microvolt_per_K": {"300 K": -60, "600 K": -110, "900 K": -150}, "with_a_coefficient_of_at_least_100_microvolt_per_K": {"highest_power_factor_over_relaxation_time_1e10_W_per_m_K2_s": {"300 K": 6.0}, "doping_at_that_power_factor_per_cm3": {"300 K": 1e+20}, "seebeck_coefficient_at_that_power_factor_microvolt_per_K": {"300 K": -101}}, "gap_of_these_bands_eV": 4.14}, "ground_state": {"method": "r²SCAN", "program": "dft", "energy_above_hull_meV_per_atom": 0, "magnetic_order": "none"}, "notes_on_the_results": {"notes": ["The bands have a gap of 4.14 eV, against a gap of 4.14 eV without spin–orbit coupling.", "Within 0.3 eV of their bottom, the conduction bands have minima at Γ (one valley) and at Γ (one valley, 0.06 eV higher).", "The highest power factor is sought among the dopings of 10¹⁷ to 10²¹ per cm³ that give the coefficient the carriers' own sign, and leave the Fermi level within 0.5 eV of the gap. At 300, 600 and 900 K it is still rising at one of those limits. At 300 K its coefficient is under 100 μV/K in size, so the carriers' own conduction of heat would leave a poor thermoelectric."]}, "run_times": {"this_property": ["r²SCAN+SOC single point with band energies, 3 runs (20 atoms, 36 k-points): from 8 s (bands at 29 k-points) to 19 s (bands at 100 k-points) on 16 vCPUs (AMD EPYC), summing to 39 s.", "BoltzTraP2, band interpolation and Boltzmann transport (20 atoms, 8 bands, 154 irreducible k-points): 6 s on 4 vCPUs (AMD EPYC).", "BoltzTraP2, band interpolation and search for valleys (20 atoms, 8 bands, 154 irreducible k-points): 3 s on 4 vCPUs (AMD EPYC).", "Together these used 11 vCPU-minutes."]}}